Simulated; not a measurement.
{"title": "HBr breaking the last Ge–Ge back bond of (*Ge)GeBr₃, on Ge(100)-(2×1), with one Br on each dimer atom (after 2 HBr)", "sort": "cleavage of the last back bond", "process": "chemical etching, by neutral molecules or atoms in a vacuum, with no ions, light or solvent", "equation": "(*Ge)GeBr₃ + HBr(g) → *GeH + GeBr₄(g)", "notation": "A star marks an atom that is bound to the rest of the solid, a dot a dangling bond, and (g) one molecule or atom in the gas.", "surface": "Ge(100)-(2×1), with one Br on each dimer atom. It was made from the H-ended face, with Br in place of each H. The surface had already been through (*Ge)₂(*GeBr)GeBr + HBr(g) → (*Ge)₂GeBr₂ + *GeHBr. Then came (*Ge)₂GeBr₂ + HBr(g) → (*Ge)GeBr₃ + *GeH. Each earlier step gave the lowest such product that a search found, whatever its barrier.", "molecules": ["HBr, hydrogen bromide"], "series": [{"series": "A molecule breaks one of a surface atom's bonds (the etchant: HBr; the proton's relay: none; the atom's end groups: Br₃; the atom's bonds to the solid: 1; the earlier steps: 2 × HBr; the kind of bond: one to the solid)", "what_changes": "the surface and its site", "here": "Ge(100)-(2×1), with one Br on each dimer atom; site 1; (*Ge)GeBr₃; bond to *Ge (a back bond)"}, {"series": "A molecule breaks one of a surface atom's bonds (the etchant: HBr; the proton's relay: none; the surface: Ge(100)-(2×1), with one Br on each dimer atom; the site: 1; the atom's end groups at first: Br; the kind of bond: one to the solid; the earlier steps' gas: HBr)", "what_changes": "the number of earlier steps on that atom, and where an atom has unlike bonds the one that breaks", "here": "2, (*Ge)GeBr₃, bond to *Ge (a back bond)"}, {"series": "A molecule breaks one of a surface atom's bonds (the etchant: HX; the proton's relay: none; the surface: Ge(100)-(2×1), with one X on each dimer atom; the site: 1; the bond: to *Ge (a back bond); the atom's end groups: X₃; the atom's bonds to the solid: 1; the earlier steps: 2 × HX)", "what_changes": "the halogen X", "here": "Br"}], "method": {"slab": "The slab was cut from the bulk crystal, with 7 atomic layers and an H-capped back. The lowest 2 layers and their H are held. For this record DFT relaxed all but the 32 held atoms of the slab's 84 (Ge₅₆H₁₈Br₁₀), in a periodic cell of 11.31 by 11.31 Å at 90° (1.28 nm²) that is 30 Å high. The cell's sides and the held atoms' places were set beforehand, with our DFT code, another plane-wave PAW code.", "dft": "Plane-wave PAW DFT in VASP 6.6.1, with a cutoff of 500 eV, a 2×2 mesh of k-points shifted from Γ by 0.5 and 0.5 of a step, Gaussian smearing of 0.01 eV and a dipole correction. Each gas is one molecule in a box, at the same cutoff. The PAW datasets are VASP's Br_GW, Ge_GW, Ge_d and H_GW, whose projectors are applied in real space on slabs. Of an element's two, the one with the d shell as valence is for its atoms in the bonds that the search named, those that leave, those bound to N, O or F before the step, and a gas's. Structures were converged on r²SCAN+rVV10's own forces, to 0.045 eV/Å unless a doubt says otherwise, by our optimiser, in which a learned potential only chooses the next point. Each energy is then a single point from a fresh start, with its total moment held at a whole number. Where a closed shell on a slab had orbitals that polarise easily, or a narrow gap, a start with opposed moments was tried too, and a triplet if that won, if the gap was narrow or, in r²SCAN+rVV10, if one atom had filled and empty levels close together. A molecule with a small gap was tried at other total moments. Other methods began from r²SCAN+rVV10's moments, and on a slab kept an open shell's total. The lowest state is given, and that search can miss a lower one. The values in HSE06-D3(BJ), rev-vdW-DF2 and RPBE are such single points on r²SCAN+rVV10's structures, and not those methods' own minima or saddles. RPBE has no dispersion term, so can put a state that dispersion binds, as it does a large adsorbed molecule, far too high. Short launches in RPBE start each run, seed its spins, and print the charges of r²SCAN+rVV10's orbitals, which they then hold still. Their energies and forces, of which VASP can warn, aren't used. HSE06's exact exchange is on VASP's coarser grid (PRECFOCK = Fast), which by an estimate puts about 1% of such cases off by 0.02 to 0.05 eV, or over 10% of a small value.", "search": "Paths were searched with the potential PET-MAD (PET-MAD-S 1.6, learned from r²SCAN without spin), with D3(BJ) added. From 1 choice of reacting atoms it relaxed 112 poses with the bonds half made, tried to climb from 17 of them to saddles, and drove the bonds from 10 other starts, and found 4 paths, repeats included. One of the lowest paths was then tried in DFT. Each saddle has a negative curvature in DFT, and was followed down on both sides. A lower path, or another reaction altogether, may exist. Any barrier between the gas and the path's start wasn't searched for in DFT. Beside those counts, a second search from 39 new starts, with another learned potential, offered DFT no further path. The lowest product was also sought by a second search, from new starts.", "clusters": "A value “on a cluster” is the slab's in HSE06-D3(BJ), plus the named method's less HSE06-D3(BJ)'s on H9Br5Ge5, which is cut from each structure around the reacting atoms, with H on its 8 cut bonds. A gas is its own cluster. Those runs are PySCF's, all-electron and scalar-relativistic (X2C), with density fitting and no counterpoise correction. The functionals are in x2c-TZVPPall with added diffuse functions, and the VV10 and rVV10 terms are evaluated on densities that were converged without them. Whatever the cluster leaves out, such as most of a molecule's binding by dispersion, stays the hybrid's. As a test of the cut, the change from r²SCAN+rVV10 to HSE06-D3(BJ) in the reaction energy differs by 0.31 eV between cluster and slab, or 31% of that value. In six steps of deposition, ωB97M-V's values on a cluster lay a mean 0.07 eV (6%) from its values on the whole slab in our DFT code, mostly binding more, and 0.19 eV (25%) for one adsorption.", "zero_point_terms": "They are harmonic, from the vibrations of 10 atoms at and around the reacting bonds, with all the others held. DFT's are from central differences of 0.03 Å, which soften the turning of an X–H, so that a free H₂'s or HF's reads up to about 200i cm⁻¹. "}, "known_errors": ["Where 17 saddles from the same search were set against experiments, mostly for small molecules on silicon and metals, r²SCAN+rVV10's energy from the gas was off by 0.38 eV on average (70% of their mean size), and too low in 16. Against seven measured activation energies of eliminations from silanes, halodisilanes and germanes in the gas, r²SCAN+rVV10 with zero-point terms was off by 0.18 eV on average (8%), and missed our mark on the changes between like reactions (0.28 eV off, or about 100% of their mean size). On those molecules ωB97M-V (7%) and CCSD(T) (5%) met our marks. The highest step of one atom's removal didn't predict the measured activation energies of eight whole etches of Si and SiO₂, and missed our mark. Three of those, all by halogens or their atoms, had a stage for which no path to a stable product was found, and the other five were off by 0.8 eV on average (about 80%). These checks, and any counts of repeated searches, are from calculations in our DFT code, another code. The quickest 26 of 28 steps that were searched afresh in both codes had the same sort of outcome, though in one a search found only a part of the path. Their r²SCAN+rVV10 barriers and other energies differed by a mean 0.018 eV (under 2%), and by at most 0.05 eV but for two reaction energies (0.13 and 0.28 eV), whose searches probably found different products. The other 2 weren't compared.", "In a random 44 steps with a whole barrier, a harder search from another seed moved that by a mean 0.04 eV (3%), and lowered no highest saddle by over 0.05 eV, but in two it found only a barrier 0.3 or 0.5 eV (5 or 48%) higher. Of eight with a partial or stray path, it lowered one by 1.05 eV (75% of those barriers' mean). Of 11 with no barrier, it gave a saddle in one. ", "Energies are electronic ones, extrapolated to no smearing, with no zero-point, thermal or entropy terms and no spin–orbit coupling. They hold for this slab and coverage, and the slab's size wasn't varied for this case.", "A surface that earlier steps prepared may not be in its lowest form. ", "The earlier steps leave the group in a pit, where its neighbours' new atoms can press on it, and its leaving relieves that strain. "], "doubts": ["Some of these results are doubtful; see the notes after them."], "reacting_bonds": {"mechanism_searched": "The reacting Ge atom gains Br, and the Ge atom from which it parts gains H.", "site_and_mechanism": "directly", "bonds_to_form": ["Ge49–Br85", "Ge42–H86"], "bonds_to_break": ["Br85–H86", "Ge49–Ge42"]}, "outcome": "One saddle was found on the path.", "values": [{"quantity": "barrier, for a later part of the step", "definition": "The energy of the saddle less that of the adsorbed complex. The path itself starts 0.42 eV above the latter, and no barrier between those two was calculated.", "eV": {"r²SCAN+rVV10": 0.63, "HSE06-D3(BJ)": 0.96, "rev-vdW-DF2": 0.51, "RPBE": -0.38, "ωB97M-V on a cluster": 1.16}, "agreement": "The slab's 3 methods with dispersion span 0.45 eV, or 71% of r²SCAN+rVV10's value. RPBE, without dispersion, has the opposite sign to r²SCAN+rVV10.", "zero_point_term_to_add_eV": {"r²SCAN+rVV10": -0.07}}, {"quantity": "saddle's energy from the gas, for a later part of the step", "definition": "The energy of the saddle less that of the reactants apart. It's negative where the saddle lies below the gas's level.", "eV": {"r²SCAN+rVV10": 0.44, "HSE06-D3(BJ)": 0.73, "rev-vdW-DF2": 0.32, "RPBE": -0.31, "ωB97M-V on a cluster": 0.96}, "agreement": "The slab's 3 methods with dispersion agree on the sign, and span 0.41 eV, or 93% of r²SCAN+rVV10's value. RPBE, without dispersion, has the opposite sign to r²SCAN+rVV10.", "zero_point_term_to_add_eV": {"r²SCAN+rVV10": -0.04}}, {"quantity": "reverse barrier, for a part of the step", "definition": "The energy of the saddle less that of the path's end.", "eV": {"r²SCAN+rVV10": 1.88, "HSE06-D3(BJ)": 1.95, "rev-vdW-DF2": 1.55, "RPBE": 1.99, "ωB97M-V on a cluster": 2.26}, "agreement": "The slab's 3 methods with dispersion span 0.40 eV, or 21% of r²SCAN+rVV10's value.", "zero_point_term_to_add_eV": {"r²SCAN+rVV10": -0.09}}, {"quantity": "largest rise, for a part of the step", "definition": "Each method's own largest rise from one state to a later one, between the reactants and the products, among the states that it calculated. In r²SCAN+rVV10 it's from the adsorbed complex to the saddle.", "eV": {"r²SCAN+rVV10": 0.63, "HSE06-D3(BJ)": 0.96, "rev-vdW-DF2": 0.51, "RPBE": 0.07, "ωB97M-V on a cluster": 1.16}, "agreement": "The slab's 3 methods with dispersion span 0.45 eV, or 71% of r²SCAN+rVV10's value.", "zero_point_term_to_add_eV": {"r²SCAN+rVV10": -0.07}}, {"quantity": "adsorption energy", "definition": "The energy of the adsorbed complex less that of the reactants apart. It's negative where the gas binds, before it reacts. Only places near the reacting sites were searched.", "eV": {"r²SCAN+rVV10": -0.2, "HSE06-D3(BJ)": -0.23, "rev-vdW-DF2": -0.19, "RPBE": 0.07, "ωB97M-V on a cluster": -0.2}, "agreement": "The slab's 3 methods with dispersion agree on the sign, and span 0.04 eV, or 20% of r²SCAN+rVV10's value. RPBE, without dispersion, has the opposite sign to r²SCAN+rVV10.", "zero_point_term_to_add_eV": {"r²SCAN+rVV10": 0.02}}, {"quantity": "reaction energy", "definition": "The energy of the products apart less that of the reactants apart. It's negative where the step releases energy. The surface after was relaxed from this path's end, and may not be in its lowest form.", "eV": {"r²SCAN+rVV10": -1.01, "HSE06-D3(BJ)": -0.6, "rev-vdW-DF2": -0.78, "RPBE": -2.61, "ωB97M-V on a cluster": -0.73}, "agreement": "The slab's 3 methods with dispersion agree on the sign, and span 0.41 eV, or 41% of r²SCAN+rVV10's value. RPBE, without dispersion, has the same sign as r²SCAN+rVV10.", "zero_point_term_to_add_eV": {"r²SCAN+rVV10": 0.04}}, {"quantity": "reaction energy before anything leaves", "definition": "The energy of the path's end less that of the reactants apart.", "eV": {"r²SCAN+rVV10": -1.45, "HSE06-D3(BJ)": -1.22, "rev-vdW-DF2": -1.22, "RPBE": -2.3, "ωB97M-V on a cluster": -1.31}, "agreement": "The slab's 3 methods with dispersion agree on the sign, and span 0.23 eV, or 16% of r²SCAN+rVV10's value. RPBE, without dispersion, has the same sign as r²SCAN+rVV10.", "zero_point_term_to_add_eV": {"r²SCAN+rVV10": 0.04}}, {"quantity": "desorption energy of what leaves", "definition": "The energy of the products apart less that of the path's end. It includes the surface's relaxation afterwards, and no barrier to it was searched for.", "eV": {"r²SCAN+rVV10": 0.43, "HSE06-D3(BJ)": 0.62, "rev-vdW-DF2": 0.45, "RPBE": -0.31, "ωB97M-V on a cluster": 0.58}, "agreement": "The slab's 3 methods with dispersion agree on the sign, and span 0.19 eV, or 44% of r²SCAN+rVV10's value. RPBE, without dispersion, has the opposite sign to r²SCAN+rVV10.", "zero_point_term_to_add_eV": {"r²SCAN+rVV10": 0.0}}], "notes": ["A separate search over sites and conformers found no product of this equation alone that lies more than 0.05 eV below this path's.", "No rate is given, since the barrier or the vibrations that were calculated don't support one."], "states": {"about": "All of these are r²SCAN+rVV10's, unless a key names another method. An atom's number is its place in the cell, and a bonded neighbour is any atom within about 1.3 times the sum of the covalent radii, which at a saddle can be a mere contact. Energies count from the surface before the step, with any arriving gas far away. An imaginary wavenumber is from DFT's curvature along a direction that the optimiser's model gave, so its size is roughly a lower limit. Stiff vibrations are the harmonic ones above 1300 cm⁻¹, of the atoms around the reacting bonds alone. A slab's gap and edges are those of the whole thin slab at its k-points, surface states and underside included, so they aren't the material's own. Those points omit Γ, so they can overstate even the slab's gap, and serve only to compare states. Where a molecule has no bound empty level, its LUMO is a state of its box. The dipole is the whole cell's, and is positive where its positive end is on top. Bader's charges are left out where their basins were doubtful, and on a slab with covalent bonds between like atoms, where their signs can mislead. Hirshfeld's are on another scale, and are usually several times smaller. ", "in_order": [{"state": "the surface before the step", "is": "a minimum", "lengths_Å": {"Ge49–Ge42": 2.5}, "bonded_neighbours_Å": {"Ge42": "Ge50 2.49, Ge49 2.50, Ge34 2.50, Ge37 2.51", "Ge49": "Br81 2.30, Br73 2.31, Br83 2.32, Ge42 2.50"}, "hirshfeld_charges_e": {"Ge42": 0.03, "Ge49": 0.22}, "gap_eV": {"r²SCAN+rVV10": 1.36, "HSE06-D3(BJ)": 1.74}, "band_edges_from_the_vacuum_eV": {"r²SCAN+rVV10": {"highest_filled": -6.05, "lowest_empty": -4.69}, "HSE06-D3(BJ)": {"highest_filled": -6.3, "lowest_empty": -4.56}}, "dipole_e_Å": -0.88}, {"state": "the arriving gas", "is": "a molecule of HBr", "lengths_Å": {"Br85–H86": 1.42}, "stiff_vibrations_per_cm": [2650], "bonded_neighbours_Å": {"Br85": "H86 1.42", "H86": "Br85 1.42"}, "hirshfeld_charges_e": {"Br85": -0.09, "H86": 0.09}, "homo_lumo_gap_eV": {"r²SCAN+rVV10": 6.77, "HSE06-D3(BJ)": 7.31}}, {"state": "the adsorbed complex", "is": "a minimum off the path, the lowest that was found with the gas whole, which may lie at another site", "energy_eV": -0.2, "lengths_Å": {"Br85–H86": 1.43, "H86–Br74": 2.73, "H86–Br77": 2.94}, "stiff_vibrations_per_cm": [2550], "bonded_neighbours_Å": {"Br74": "Ge50 2.32", "Br77": "Ge53 2.31", "Br85": "H86 1.43", "H86": "Br85 1.43"}, "hirshfeld_charges_e": {"Br74": -0.06, "Br77": -0.07, "Br85": -0.1, "H86": 0.04}, "gap_eV": {"r²SCAN+rVV10": 1.37, "HSE06-D3(BJ)": 1.74}, "dipole_e_Å": -1.06}, {"state": "the path's start", "is": "a minimum", "energy_eV": 0.22, "lengths_Å": {"Ge49–Br85": 3.99, "Ge42–H86": 2.32, "Br85–H86": 1.47, "Ge49–Ge42": 5.98}, "other_bonds_since_the_reactants": "Ge49–Br74 formed"}, {"state": "the saddle", "is": "a saddle", "energy_eV": 0.44, "lengths_Å": {"Ge49–Br85": 3.14, "Ge42–H86": 1.74, "Br85–H86": 1.75, "Ge49–Ge42": 5.56}, "angles_deg": {"H86–Br85–Ge49": 123, "Ge42–Ge49–Br85": 34, "Br85–H86–Ge42": 163, "Ge49–Ge42–H86": 39}, "bonded_neighbours_Å": {"Ge42": "H86 1.74, Ge50 2.44, Ge34 2.46, Ge37 2.48", "Ge49": "Br83 2.27, Br73 2.28, Br81 2.31, Br74 2.49", "Br85": "H86 1.75", "H86": "Ge42 1.74, Br85 1.75"}, "hirshfeld_charges_e": {"Ge42": 0.01, "Ge49": 0.31, "Br85": -0.16, "H86": -0.02}, "gap_eV": {"r²SCAN+rVV10": 0.74, "HSE06-D3(BJ)": 1.17}, "dipole_e_Å": -0.73, "other_bonds_since_the_reactants": "Ge49–Br74 formed"}, {"state": "the path's end", "is": "a minimum", "energy_eV": -1.45, "lengths_Å": {"Ge49–Br85": 2.29, "Ge42–H86": 1.53, "Br85–H86": 3.24, "Ge49–Ge42": 6.48}, "stiff_vibrations_per_cm": [2082], "bonded_neighbours_Å": {"Ge42": "H86 1.53, Ge50 2.43, Ge34 2.44, Ge37 2.44", "Ge49": "Br83 2.28, Br73 2.28, Br81 2.28, Br85 2.29", "Br85": "Ge49 2.29", "H86": "Ge42 1.53"}, "hirshfeld_charges_e": {"Ge42": 0.05, "Ge49": 0.31, "Br85": -0.05, "H86": -0.06}, "gap_eV": {"r²SCAN+rVV10": 1.4, "HSE06-D3(BJ)": 1.77}, "dipole_e_Å": -0.8}, {"state": "the surface after the step", "is": "a minimum", "lengths_Å": {"Ge42–H86": 1.53}, "stiff_vibrations_per_cm": [2082], "bonded_neighbours_Å": {"Ge42": "H86 1.53, Ge50 2.43, Ge37 2.44, Ge34 2.44", "H86": "Ge42 1.53"}, "hirshfeld_charges_e": {"Ge42": 0.05, "H86": -0.05}, "gap_eV": {"r²SCAN+rVV10": 1.4, "HSE06-D3(BJ)": 1.78}, "band_edges_from_the_vacuum_eV": {"r²SCAN+rVV10": {"highest_filled": -6.05, "lowest_empty": -4.65}, "HSE06-D3(BJ)": {"highest_filled": -6.31, "lowest_empty": -4.53}}, "dipole_e_Å": -0.87}, {"state": "the leaving gas", "is": "a molecule of GeBr₄", "lengths_Å": {"Ge49–Br85": 2.28}, "bonded_neighbours_Å": {"Ge49": "Br73 2.28, Br85 2.28, Br83 2.28, Br81 2.28", "Br85": "Ge49 2.28"}, "hirshfeld_charges_e": {"Ge49": 0.31, "Br85": -0.08}, "homo_lumo_gap_eV": {"r²SCAN+rVV10": 3.99, "HSE06-D3(BJ)": 4.89}}]}, "structures": {"about": "Positions in Å of the reacting groups and the atoms that hold them, with the vacuum along +z. The minima and saddles are r²SCAN+rVV10's. The slab is periodic in its plane, so two bonded atoms may be printed a cell apart.", "the path's start": "Ge34 5.75 8.44 12.72; Ge37 8.42 5.69 12.58; Ge42 6.86 6.80 14.22; Ge49 8.26 8.82 19.67; Ge50 8.95 7.82 14.91; Br73 6.04 8.95 20.13; Br74 8.67 9.10 17.36; Br81 9.32 10.62 20.57; Br83 9.14 6.89 20.45; Br85 6.32 5.86 17.84; H86 6.37 6.21 16.41", "the saddle": "Ge34 5.72 8.48 12.69; Ge37 8.42 5.66 12.55; Ge42 6.99 6.93 14.13; Ge49 7.90 7.99 19.52; Ge50 9.02 7.91 15.07; Br73 5.75 8.53 20.00; Br74 8.82 8.88 17.38; Br81 9.14 9.55 20.69; Br83 8.64 5.98 20.27; Br85 6.47 6.11 17.45; H86 6.51 6.40 15.72", "the path's end": "Ge34 5.70 8.50 12.67; Ge37 8.45 5.64 12.50; Ge42 7.17 7.08 14.00; Ge49 5.25 6.06 20.10; Ge50 9.03 7.98 15.28; Br73 3.01 5.65 20.22; Br74 8.41 8.50 17.44; Br81 5.63 8.30 20.32; Br83 6.33 4.92 21.74; Br85 6.04 5.35 18.08; H86 6.34 6.26 14.99"}, "notes_on_the_results": {"doubts": ["The layer is crowded, with a Br of the reacting atom 3.19 Å from another atom's, and the energies include that strain or its relief.", "The path's start lies 0.42 eV above the adsorbed complex. No path up to it was converged, so a higher saddle may lie there.", "At the path's start Ge42–Ge49 parted already. No saddle was located for that, and one may lie higher.", "One of the potential's lowest adsorbed complexes reacted as DFT relaxed it, by this step or another, so there may be a way with no barrier."]}, "run_times": ["search for the lowest product with the learned potential PET-MAD and D3(BJ), 3 runs (82 to 86 atoms): 130 to 310 s each on 16 vCPUs (AMD EPYC, Intel Xeon).", "relaxations with the learned potential PET-MAD and D3(BJ) (84 atoms): 231 s on 8 vCPUs (AMD EPYC).", "search for the step's paths with the learned potential PET-MAD and D3(BJ) (86 atoms): 4,843 s on 16 vCPUs (AMD EPYC).", "starts for a second search with the learned potential PET-MAD and D3(BJ) (86 atoms): 309 s on 8 vCPUs (AMD EPYC).", "searches for saddles and their ends with a learned potential, and not DFT (86 atoms): 131 s on one shared H100.", "first guesses at the step's saddles with the learned potential PET-MAD and D3(BJ) (86 atoms): 326 s on 16 vCPUs (AMD EPYC).", "relaxations with a learned potential, and not DFT (81 atoms): 12 s on one shared H100.", "checks of the proposed structures with the learned potential PET-MAD and D3(BJ) (86 atoms): 44 s on 8 vCPUs (Intel Xeon).", "single points of a molecule or a capped cluster in HSE06-D3(BJ), ωB97M-V, r²SCAN+rVV10, in a triple-zeta basis, in PySCF, 4 runs (17 to 19 atoms): 280 to 389 s each on 16 vCPUs (AMD EPYC, Intel Xeon).", "single points of a molecule or a capped cluster in HSE06-D3(BJ), ωB97M-V, r²SCAN+rVV10, in a triple-zeta basis, in PySCF, 3 runs (2 to 14 atoms): 10 to 90 s each on 8 vCPUs (AMD EPYC, Intel Xeon)."]}